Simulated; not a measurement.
{"property": "hyperfine couplings of a paramagnetic defect, as ESR and ENDOR would see them", "host": "rutile SnO₂", "formula": "SnO2", "defect": "Nb on a site of Sn next to Zn on a site of Sn", "symbol": "Nb_Sn–Zn_Sn", "charge": 0, "spin_S": "1/2", "method": "Every coupling is calculated by DFT, and not measured, in the plane-wave PAW program VASP 6.6.1 (a patched build), with the tensors as in Szász, Hornos, Marsman and Gali (Phys. Rev. B 88, 075202). Each is under its method's name: the screened hybrid HSE06; DD-PBE0, an unscreened hybrid with a share of 1/ε∞ = 0.243 of exact exchange (with ε∞ from r²SCAN in our DFT code); the meta-GGA r²SCAN; or the GGA PBEsol. With less exact exchange a trapped carrier tends to spread further. The cell has 120 sites, on r²SCAN's lattice from our DFT code, with the Γ point alone, a cutoff of 400 eV and the PAW files Nb_sv, O, Sn_d_GW and Zn_GW. The starting structure and the spin came from an earlier search over sites, shapes and spins, in r²SCAN and HSE06 in our DFT code. HSE06 relaxed it at that spin, aiming at forces under 0.05 eV/Å. Each method was then made self-consistent at that one structure and spin, from HSE06's orbitals. The contact term includes VASP's perturbative term for the core's polarisation at Nb and O, which VASP finds with a GGA's potential in every method. It leaves out the frozen core's polarisation at Sn and Zn. The calculation is scalar-relativistic, with no spin–orbit coupling, and so has no g shift and no orbital term. It has no vibrations either. Nuclear spins, moments and abundances are from EasySpin's table, after Stone (IAEA INDC(NDS)-0658 and 0650). For Zn the quadrupole moment is from Stone's later table (INDC(NDS)-0833).", "lab_check": "For nuclei other than transition-metal guests' own, the method passed its check against 73 measured couplings of 45 centres: HSE06's median error in a coupling's size was 7%, with 65 within 30%. DD-PBE0's was 7%, r²SCAN's 10% and PBEsol's 19%. HSE06's median error in 16 measured quadrupole couplings' sizes was 8%, and 58 of 71 centres had the point group of their source's model. Signs weren't checked, and many of the measured values were read from abstracts or from others' tables. Another 8 measured centres have no finished calculation.", "known_error": "In tests in HSE06 on a few centres, the largest coupling of the atom with the most spin changed by up to 7% in a cell twice as large (5 centres, in SiC, AlN, Si₃N₄ and HfO₂), by up to 3% with a higher cutoff and finer grids (9 centres), and by under 1% when relaxed further (10). In the first two of those tests, weaker couplings changed by up to 11% and 6%. All of those were at the Γ point. For five more centres in smaller cells of InGaZnO₄, In₂O₃ and ZnO, three of them at a mean-value point, the higher cutoff and finer grids changed none by over 4%. In narrower gaps the spin reaches further, and the errors are larger: for Se⁺ in Si, in PBEsol, 512 sites on a mesh changed the nearest Si's coupling by about 20%, and a weaker one by over a factor of two. Each PAW file was tested on a few small radicals or free ions, against all-electron X2C in PySCF in the same functional, with the coupling's operator by our own code. Each isotope below has VASP's error in a for the worst test with s-like spin, and for the worst with pure p or d spin, whose a comes from polarisation alone, where there was such a test. Those errors are percentages of the all-electron HSE06 value, and a positive one lies on the side away from zero. With p or d spin, much of r²SCAN's and PBEsol's difference from HSE06 in a is this error in the core's treatment, so b and the atoms' spins compare the functionals more fairly. The field gradients weren't tested in that way. Quadrupole couplings of B, Zn, Ga, Ge and In may be somewhat off. Searching 61 defects again, with three times the random moves, found a lower state at 7 of their 183 stable charges (4%).", "definitions": "Couplings are for H = S·A·I, with the state's whole spin S, and include the sign of the isotope's magnetic moment. The isotropic part a is the contact term. The axial part b is half of the dipolar principal value of largest size, so an axial tensor has a + 2b along its axis and a − b across it. At g = 2, 28.0 MHz splits a line by 1 mT. Vzz is the electric field gradient's principal value of largest size, and η is |Vxx − Vyy|/|Vzz|. In the methods other than HSE06, b and Vzz are from the principal values whose axes lie nearest to HSE06's. An atom's spin is the net spin, in electrons, of all the space that is nearer to it than to any other atom, so a vacancy's is shared among its neighbours. The parts by angular momentum are those within its PAW sphere, which misses much of a diffuse orbital and can take in some of a neighbour's. Places are in Å from the defect's middle. They and the axes are in the Cartesian frame of the primitive cell below. A small v is a vacancy.", "structure_in_HSE06": {"in_words": "One Nb lies on a 6-fold site of Sn, with 6 O at 1.84 to 2.10 Å. One Zn lies on a 6-fold site of Sn, with 6 O at 2.00 to 2.45 Å. Those two atoms are 3.11 Å apart.", "atoms_as_element_x_y_z_spin": ["Nb -0.09 0.09 -1.55 0.00", "Zn 0.09 -0.09 1.55 0.00", "O -1.04 1.04 -0.30 0.00", "O 0.87 -0.87 -0.24 0.00", "O 0.87 -0.87 3.21 0.00", "O 1.35 1.52 -1.67 0.00", "O -1.51 -1.35 -1.67 0.00", "O -1.53 -1.36 1.53 0.01", "O 1.34 1.54 1.53 0.01", "O -0.99 0.99 -3.21 0.00", "O 0.82 -0.82 -3.21 0.00", "O -1.03 1.03 3.18 0.92"]}, "spin_on_all_atoms_by_element": {"HSE06": {"Nb": 0.0, "O": 1.02, "Sn": -0.01, "Zn": 0.0}, "DD-PBE0": {"Nb": 0.0, "O": 1.02, "Sn": -0.01, "Zn": 0.0}, "r²SCAN": {"Nb": 0.0, "O": 1.03, "Sn": -0.02, "Zn": -0.01}, "PBEsol": {"Nb": 0.0, "O": 1.03, "Sn": -0.03, "Zn": 0.0}}, "isotopes": {"⁶⁷Zn": {"I": "5/2", "γ/2π_MHz/T": 2.669, "Q_barn": 0.122, "natural_abundance_percent": 4.1, "tests_on_radicals": {"with s-like spin": {"all_electron_a_in_HSE06_MHz": 577, "VASP's_error_percent": {"HSE06": -2, "r²SCAN": -1, "PBEsol": 0}}, "VASP's_error_in_b_in_HSE06_percent": 3}}, "⁹³Nb": {"I": "9/2", "γ/2π_MHz/T": 10.452, "Q_barn": -0.32, "natural_abundance_percent": 100.0, "tests_on_radicals": {"with pure d spin": {"all_electron_a_in_HSE06_MHz": -672, "VASP's_error_percent": {"HSE06": -18, "r²SCAN": -32, "PBEsol": -20}}}}, "¹⁷O": {"I": "5/2", "γ/2π_MHz/T": -5.774, "Q_barn": -0.0256, "natural_abundance_percent": 0.038, "tests_on_radicals": {"with s-like spin": {"all_electron_a_in_HSE06_MHz": -275, "VASP's_error_percent": {"HSE06": 3, "r²SCAN": 15, "PBEsol": 6}}, "with pure p spin": {"all_electron_a_in_HSE06_MHz": -58.8, "VASP's_error_percent": {"HSE06": 5, "r²SCAN": 69, "PBEsol": 19}}, "VASP's_error_in_b_in_HSE06_percent": 2}}, "¹¹⁹Sn": {"I": "1/2", "γ/2π_MHz/T": -15.966, "natural_abundance_percent": 8.59, "tests_on_radicals": {"with s-like spin": {"all_electron_a_in_HSE06_MHz": -4108, "VASP's_error_percent": {"HSE06": -2, "r²SCAN": -3, "PBEsol": 4}}, "with pure p spin": {"all_electron_a_in_HSE06_MHz": -1134, "VASP's_error_percent": {"HSE06": -9, "r²SCAN": -22, "PBEsol": 8}}, "VASP's_error_in_b_in_HSE06_percent": 0}}}, "about_the_shells": "No symmetry was imposed on the runs. The approximate point group has those of the crystal's operations that keep the nearby atoms within 0.07 Å (0.2 Å in a flexible network, if its bonds match), and the main spins and their couplings within 15%, in HSE06 or on a mesh if one was run. Spins and tensors are averaged over it, since the supercell and its k-point often have less symmetry than the defect. Where they split like nuclei by more than that, the group found is too low. A shell is the nuclei of one element that lie about as far from the defect's middle and whose principal values match within about 5% of the largest, by symmetry or by chance. Its values are their mean, and its place, neighbours and axis are those of one of them. Only the defect's own atoms, those with the most spin and the most strongly coupled are given, and none that lies nearly as close to the defect's image in the next cell. The values are for one frozen structure, whose spin can be gathered on fewer atoms than ESR finds. A real centre that hops or tunnels between like distortions shows their average, and one on another of the host's sites may differ.", "approximate_point_group": "Cs", "shells": [{"nucleus": "⁶⁷Zn", "count": 1, "role": "the defect's own", "place_Å": "0.09 -0.09 1.55", "from_the_nearest_atom_with_the_most_spin_Å": 2.27, "neighbours": "5 O at 2.00 to 2.27 Å", "spin_on_each_atom": {"HSE06": -0.004, "DD-PBE0": -0.004, "r²SCAN": -0.005, "PBEsol": -0.004}, "spin_in_its_sphere_in_HSE06": {"s": -0.001, "p": -0.002}, "isotropic_a_MHz": {"HSE06": -5.05, "DD-PBE0": -5.0, "r²SCAN": -5.93, "PBEsol": -7.08}, "axial_b_MHz": {"HSE06": -0.19, "DD-PBE0": -0.19, "r²SCAN": -0.18, "PBEsol": -0.1}, "principal_values_in_HSE06_MHz": [-5.42, -5.04, -4.68], "quadrupole_coupling_eQVzz/h_MHz": {"HSE06": 16.1, "DD-PBE0": 16.1, "r²SCAN": 15.1, "PBEsol": 13.4}, "η_in_HSE06": 0.51}, {"nucleus": "⁹³Nb", "count": 1, "role": "the defect's own", "place_Å": "-0.09 0.09 -1.55", "from_the_nearest_atom_with_the_most_spin_Å": 4.91, "neighbours": "6 O at 1.84 to 2.10 Å", "spin_on_each_atom": {"HSE06": 0.0, "DD-PBE0": 0.0, "r²SCAN": 0.0, "PBEsol": -0.001}, "isotropic_a_MHz": {"HSE06": -0.01, "DD-PBE0": -0.07, "r²SCAN": -0.24, "PBEsol": -0.76}, "core's_part_of_a_in_HSE06_MHz": 0.01, "axial_b_MHz": {"HSE06": 0.15, "DD-PBE0": 0.15, "r²SCAN": 0.13, "PBEsol": 0.09}, "principal_values_in_HSE06_MHz": [0.29, -0.17, -0.15], "axis_of_b_in_HSE06": "-0.15 0.15 0.98", "quadrupole_coupling_eQVzz/h_MHz": {"HSE06": -31.1, "DD-PBE0": -30.9, "r²SCAN": -31.5, "PBEsol": -31.3}, "η_in_HSE06": 0.78}, {"nucleus": "¹⁷O", "count": 1, "role": "the one with the most spin in HSE06", "place_Å": "-1.03 1.03 3.18", "neighbours": "2 Sn at 2.14 to 2.17 Å and 1 Zn at 2.27 Å", "spin_on_each_atom": {"HSE06": 0.921, "DD-PBE0": 0.919, "r²SCAN": 0.798, "PBEsol": 0.531}, "spin_in_its_sphere_in_HSE06": {"s": 0.013, "p": 0.727}, "isotropic_a_MHz": {"HSE06": -51.3, "DD-PBE0": -50.8, "r²SCAN": -95.1, "PBEsol": -19.7}, "core's_part_of_a_in_HSE06_MHz": 115, "axial_b_MHz": {"HSE06": -134, "DD-PBE0": -133, "r²SCAN": -118, "PBEsol": -75.5}, "principal_values_in_HSE06_MHz": [-318, 83.3, 81.2], "axis_of_b_in_HSE06": "0.71 0.71 0.00", "quadrupole_coupling_eQVzz/h_MHz": {"HSE06": -14.0, "DD-PBE0": -14.0, "r²SCAN": -11.4, "PBEsol": -4.86}, "η_in_HSE06": 0.37}, {"nucleus": "¹¹⁹Sn", "count": 1, "place_Å": "-2.54 2.55 3.13", "from_the_nearest_atom_with_the_most_spin_Å": 2.14, "neighbours": "6 O at 2.01 to 2.14 Å", "spin_on_each_atom": {"HSE06": -0.006, "DD-PBE0": -0.006, "r²SCAN": -0.007, "PBEsol": -0.005}, "spin_in_its_sphere_in_HSE06": {"s": -0.004, "p": -0.007, "d": -0.002, "f": 0.001}, "isotropic_a_MHz": {"HSE06": 140, "DD-PBE0": 139, "r²SCAN": 150, "PBEsol": 162}, "axial_b_MHz": {"HSE06": 5.49, "DD-PBE0": 5.41, "r²SCAN": 5.3, "PBEsol": 3.59}, "principal_values_in_HSE06_MHz": [151, 136, 133], "axis_of_b_in_HSE06": "0.71 -0.71 0.04"}, {"nucleus": "¹¹⁹Sn", "count": 1, "place_Å": "0.00 0.00 4.79", "from_the_nearest_atom_with_the_most_spin_Å": 2.17, "neighbours": "6 O at 2.00 to 2.17 Å", "spin_on_each_atom": {"HSE06": -0.006, "DD-PBE0": -0.006, "r²SCAN": -0.007, "PBEsol": -0.006}, "spin_in_its_sphere_in_HSE06": {"s": -0.003, "p": -0.007, "d": -0.003, "f": 0.001}, "isotropic_a_MHz": {"HSE06": 116, "DD-PBE0": 116, "r²SCAN": 125, "PBEsol": 156}, "axial_b_MHz": {"HSE06": 6.22, "DD-PBE0": 6.15, "r²SCAN": 6.0, "PBEsol": 4.23}, "principal_values_in_HSE06_MHz": [128, 113, 107], "axis_of_b_in_HSE06": "0.56 -0.56 0.60"}, {"nucleus": "¹¹⁹Sn", "count": 1, "place_Å": "2.29 -2.30 3.14", "from_the_nearest_atom_with_the_most_spin_Å": 4.7, "neighbours": "6 O at 2.01 to 2.08 Å", "spin_on_each_atom": {"HSE06": 0.0, "DD-PBE0": 0.0, "r²SCAN": -0.001, "PBEsol": -0.001}, "isotropic_a_MHz": {"HSE06": 14.7, "DD-PBE0": 14.6, "r²SCAN": 22.8, "PBEsol": 31.8}, "axial_b_MHz": {"HSE06": 0.33, "DD-PBE0": 0.33, "r²SCAN": 0.41, "PBEsol": 0.38}, "principal_values_in_HSE06_MHz": [15.3, 14.4, 14.3], "axis_of_b_in_HSE06": "0.71 -0.71 0.00"}, {"nucleus": "¹¹⁹Sn", "count": 2, "place_Å": "2.26 2.45 -0.04", "from_the_nearest_atom_with_the_most_spin_Å": 4.82, "neighbours": "6 O at 2.04 to 2.09 Å", "spin_on_each_atom": {"HSE06": 0.0, "DD-PBE0": 0.0, "r²SCAN": 0.0, "PBEsol": -0.001}, "isotropic_a_MHz": {"HSE06": 13.0, "DD-PBE0": 12.9, "r²SCAN": 28.2, "PBEsol": 31.9}, "axial_b_MHz": {"HSE06": -0.85, "DD-PBE0": -0.86, "r²SCAN": -0.73, "PBEsol": -0.36}, "principal_values_in_HSE06_MHz": [13.9, 13.8, 11.3], "axis_of_b_in_HSE06": "-0.51 -0.49 0.71"}, {"nucleus": "¹¹⁹Sn", "count": 2, "place_Å": "-2.46 -2.29 6.33", "from_the_nearest_atom_with_the_most_spin_Å": 4.8, "neighbours": "6 O at 2.05 to 2.07 Å", "spin_on_each_atom": {"HSE06": 0.0, "DD-PBE0": 0.0, "r²SCAN": 0.0, "PBEsol": -0.001}, "isotropic_a_MHz": {"HSE06": 12.3, "DD-PBE0": 12.2, "r²SCAN": 21.7, "PBEsol": 23.3}, "axial_b_MHz": {"HSE06": -0.81, "DD-PBE0": -0.82, "r²SCAN": -0.63, "PBEsol": -0.24}, "principal_values_in_HSE06_MHz": [13.2, 13.1, 10.7], "axis_of_b_in_HSE06": "-0.47 -0.55 0.69"}], "agreement_between_methods": {"about": "Each is against HSE06. The overlap is 1 − Σ|s − s′|/Σ(|s| + |s′|) over all atoms, and is 1 where their spins are the same. The counts and the mean are over the shells above that have a principal value of 5 MHz or more in HSE06, and the mean is of the changes' sizes, in the principal value whose axis lies nearest to that of HSE06's largest. DD-PBE0 has nearly HSE06's share of exact exchange in this host, so their agreement is little test.", "DD-PBE0": {"overlap_of_the_atoms'_spins": 1.0, "shells_with_the_same_sign_of_a": "7 of 7", "same_strongest_shell": true, "mean_change_in_the_largest_principal_value_percent": 1}, "r²SCAN": {"overlap_of_the_atoms'_spins": 0.87, "shells_with_the_same_sign_of_a": "7 of 7", "same_strongest_shell": true, "mean_change_in_the_largest_principal_value_percent": 38}, "PBEsol": {"overlap_of_the_atoms'_spins": 0.62, "shells_with_the_same_sign_of_a": "7 of 7", "same_strongest_shell": true, "mean_change_in_the_largest_principal_value_percent": 63}}, "host_crystal": {"space_group": "P4_2/mnm", "primitive_cell_Å": ["0.0000 0.0000 3.2007", "4.7596 0.0000 0.0000", "0.0000 4.7596 0.0000"], "supercell_matrix": [[-2, 2, -1], [2, -1, -2], [-2, -2, 1]], "nearest_image_Å": 12.4}, "run_times": ["a rough start in PBEsol or PBEsol+U, an HSE06 relaxation, and the couplings in HSE06 and then in the three other methods, in VASP (120 atoms): 7,683 s on 16 vCPUs (AMD EPYC)."]}